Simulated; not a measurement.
{"formula": "Ti2NiN", "space_group": "Cmcm", "property": "Bader charges", "method": {"name": "r²SCAN, with Bader's analysis of the density", "program": "our DFT code", "known_error": "In our tests on over 100 crystals, our DFT code's and VASP's mean charges of an element differed by 0.01 e in the median, and by about 0.3 e at most, in perchlorates, where our DFT code's match a calculation with all the electrons."}, "notes": ["A Bader charge is not an oxidation state: in a salt it's usually smaller, and in an alloy it also counts how the atoms share the space.", "Our own script averages the atoms' charges, and gives any maximum of the density on a bond between two like atoms of a non-metal or metalloid to those atoms.", "Electrons between the atoms, as in an electride, count as an atom's unless the density has a maximum there."], "values": {"mean_charges_e": {"Ti": 1.48, "Ni": -1.08, "N": -1.88}, "mean_basin_volumes_Å3": {"Ti": 9.6, "Ni": 16.1, "N": 11.1}}, "structure": {"cell": {"a": 2.939, "b": 15.175, "c": 4.156}, "sites": [["Ti", "4c", 0, 0.0962, 0.25], ["Ti", "4c", 0, 0.2915, 0.25], ["Ni", "4c", 0, 0.458, 0.25], ["N", "4c", 0, 0.6969, 0.25]], "relaxed_in": "r²SCAN", "starting_structure": "a calculated one from the Alexandria database"}, "ground_state": {"method": "r²SCAN", "program": "our DFT code", "energy_above_hull_meV_per_atom": 81, "magnetic_order": "none"}, "run_times": {"this_property": ["Our DFT code, r²SCAN single point with Bader charges (8 atoms, 960 k-points): 39 s on 4 vCPUs (AMD EPYC)."]}}